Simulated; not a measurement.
{"formula": "CsCeCdSe3", "space_group": "Cmcm", "property": "relaxed structure and ground state", "method": {"name": "r²SCAN", "program": "dft", "in_general": "The crystal is relaxed with density functional theory in a plane-wave PAW code, using r²SCAN, a meta-GGA functional, with spin. DFT starts from a learned potential's guess (PET-MAD or PET-OMat) where that lies near the starting structure, and from the starting structure too where the guess goes far. A few collinear magnetic orders are tried wherever a moment survives, and the relaxation keeps the starting symmetry unless such an order lowers it. All this is at 0 K, for perfectly ordered crystals, without zero-point energy, spin–orbit coupling, a Hubbard U or long-range dispersion forces."}, "notes": ["r²SCAN leaves the 4f electron of trivalent Ce at the Fermi level, which can make an insulator a metal. A partly filled 4f shell has several states in r²SCAN, and a calculation can end in one that is up to 0.1 eV per atom above the lowest."], "structure": {"cell": {"a": 4.427, "b": 16.037, "c": 11.515}, "sites": [["Cs", "4c", 0, 0.2569, 0.25], ["Ce", "4a", 0, 0, 0], ["Cd", "4c", 0, 0.5387, 0.25], ["Se", "4c", 0, 0.9403, 0.25], ["Se", "8f", 0, 0.3793, 0.5541]], "relaxed_in": "r²SCAN", "starting_structure": "a measured one from the Crystallography Open Database", "before_relaxation": {"space_group": "Cmcm", "cell": {"a": 4.388, "b": 15.758, "c": 11.424}, "sites": [["Cs", "4c", 0, 0.2578, 0.25], ["Ce", "4a", 0, 0, 0], ["Cd", "4c", 0, 0.5401, 0.25], ["Se", "4c", 0, 0.9396, 0.25], ["Se", "8f", 0, 0.3764, 0.5535]]}}, "values": {"volume_Å3_per_atom": 34.06, "density_g_per_cm3": 5.06, "formation_energy_eV_per_atom": -1.632, "cohesive_energy_eV_per_atom": 3.85, "band_gap_eV": 1.1, "least_direct_gap_eV": 1.1, "magnetic_order": "antiferromagnetic", "net_spin_moment_μB_per_formula_unit": 0.0, "largest_atomic_spin_moment_μB": 1.03}, "measured": ["Measured at 153 K: a = 4.388 Å, b = 15.758 Å and c = 11.424 Å (Mitchell et al., Inorganic Chemistry, 2003; COD 4313789). The relaxed volume is 3.5% larger. In the measured cell, the relaxed fractional coordinates put every atom within 0.05 Å of its measured place."], "notes_on_the_results": {"notes": ["Relaxed CsCeCdSe₃: space group Cmcm, 12 atoms in the primitive cell, 34.06 Å³ per atom, 5.06 g/cm³", "Neighbours: Cs has 8 Se (2 at 3.68, 4 at 3.84 and 2 at 4.01 Å). Ce has 6 Se (4 at 3.01 and 2 at 3.03 Å) [CeSe₆ octahedron, angles 85 to 95°]. Cd has 4 Se (2 at 2.61 and 2 at 2.72 Å) [CdSe₄ tetrahedron, angles 107 to 120°]. Se1 has 2 Cd at 2.72 Å (109° apart), 2 Ce at 3.03 Å and 2 Cs at 3.68 Å. Se2 has 1 Cd at 2.61 Å, 2 Ce at 3.01 Å and 3 Cs (2 at 3.84 and 1 at 4.01 Å). The shortest Ce–Cd distance is 3.68 Å.", "Formation energy: −1.632 eV per atom, from bcc Cs (space group Im-3m), fcc Ce (space group Fm-3m), hcp Cd (space group P6_3/mmc) and trigonal Se (space group P3_121).", "Magnetism: antiferromagnetic, with no net moment. Spins are opposed in all of the Ce–Ce pairs at 4.43 Å and in all at 5.76 Å. The spins form alternating (112) layers, 3.4 Å apart. The pairs that Se bridges at over 140° are Ce–Se–Ce at 5.76 Å (143°), all opposed. The moments within atomic spheres, whose radii are about 0.4 of each atom's shortest bond and so grow with it, are Ce ±1.03 μB.", "This is the lowest state found from ten collinear starts. On the structure relaxed from parallel spins, rougher runs with fewer k-points give the states these energies in meV per Ce, by the share of Ce–Ce pairs that are opposed: this order (all at 4.43 Å, all at 5.76 Å and half at 8.32 Å), −1.2; all at 4.43 Å, half at 5.76 Å and half at 8.32 Å, −1.0; all at 4.43 Å, none at 5.76 Å and half at 8.32 Å, −0.8; none at 4.43 Å, all at 5.76 Å and none at 8.32 Å, −0.5; parallel, 0. With the full k-points, and relaxed only where that promised a gain, this state lies 1.1 meV per Ce below parallel spins. Relaxing this order promised next to no gain, so its structure is the one to which the parallel start relaxed. The list leaves out further states, from −0.4 up.", "Band gap (r²SCAN): 1.10 eV, direct. That is in the zone of the magnetic cell, which is twice as large as the crystal's primitive cell and folds its bands."]}, "run_times": {"this_calculation": ["r²SCAN single point, 5 runs (12 atoms): from 44 s (48 k-points, light settings) to 2.0 min (48 k-points, spin-polarised, light settings) on 4 vCPUs (Intel Xeon), summing to 6.7 min.", "r²SCAN single point, 11 runs (spin-polarised): from 17 s (24 atoms, 24 k-points, light settings) to 2.2 min (24 atoms, 72 k-points) on 16 vCPUs, summing to 9.0 min.", "r²SCAN relaxation (12 atoms, 81 k-points, spin-polarised, 6 steps): 2.8 min on 16 vCPUs (AMD EPYC).", "r²SCAN single point with band energies, 3 runs (24 atoms, 72 k-points, spin-polarised): from 1.8 min (bands at 9 k-points) to 3.2 min (bands at 62 k-points) on 16 vCPUs (AMD EPYC), summing to 7.1 min.", "Together these used 5.5 vCPU-hours."]}}